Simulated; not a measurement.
{"film": "ZrAl3", "face": "D0₂₃-ZrAl₃(110)", "precursor": "Zr(N(CH3)2)4", "co_reactants": ["AlCl3", "H2"], "about": "A calculated cycle of thermal atomic layer deposition (ALD), in growth on one face of the film itself, so it says nothing of nucleation on another material. Its values are calculated, and use a measurement only where they say so. The precursor and the process may never have been tried, and volatility wasn't calculated. * marks an adsorbed species, (g) a gas and (s) a solid. Formulas show which atoms are joined, and no multiple bonds.", "caveat": "In rev-vdW-DF2's tests of this slab with Cl, CO and an adatom, a finer k-mesh than the energies' moved an energy of adsorption by up to 0.03 eV (1.9%), a wider cell (where the site was the same) by 0.01 eV (0.7%), and more held layers by 0.05 eV (3.6%), where the percentages are of those energies' mean size. The film is taken to be this form of the crystal, though it may grow in another, or be amorphous.", "series": ["Thermal ALD on D0₂₃-ZrAl₃(110) with AlCl3 and then H2, in which the metal's precursor changes", "Thermal ALD on D0₂₃-ZrAl₃(110) from Zr(N(CH3)2)4, in which the co-reactant changes", "Thermal ALD from Zr(N(CH3)2)4 and AlCl3 and then H2, in which the film or its face changes"], "conditions": "Zr(N(CH3)2)4 at 10 Pa for 2 s, then AlCl3 at 100 Pa for 10 s, then H2 at 100 Pa for 10 s, each followed by 5 s in vacuum. Single AlCl3 units are in equilibrium with larger molecules, which are taken to land as such units with no barrier.", "method": {"slab": "The slab was cut from the crystal at rev-vdW-DF2's lattice (a = 4.007, c = 17.296 Å), and is 8.6 Å thick, with its lowest 57% of atoms held and Al outermost. In rev-vdW-DF2 it had the lowest surface energy of 26 endings of 5 low-index faces that aren't polar, each in its smallest cell, at chemical potentials midway between those of the film's equilibria with its two neighbouring solids.", "dft": "Plane-wave PAW DFT in our DFT code. Each adsorbed fragment and each step was calculated alone on a slab about 11 to 14 Å wide. Learned potentials proposed poses and paths, and rev-vdW-DF2 gave the structures and the adsorbates' harmonic vibrations. r²SCAN+rVV10, optB88-vdW and RPBE are single points on those. optB88-vdW is close kin to rev-vdW-DF2, so their agreement shows little. RPBE has no dispersion, and can leave a molecule unbound on those structures, which acts as a false barrier to its landing, so its kinetics means little for bulky precursors.", "network": "The steps were listed by rule: the loss of each ligand, the scissions of small fragments, chosen transfers of H and of ligands, and the ways to volatile products. A step outside that list may be faster. A metal complex or silane that any of our cycles doses is taken only in the pose in which it lands, even where a step makes it on the face. Some have a form that is lower by 0.2 to about 2 eV, so such a step can be far too slow. A larger ligand breaks down only by the one or two routes that a rough search with the learned potential PET-MAD found easiest, and takes H in one order. That choice matters: for one Ru precursor, adding other cycles' carbon fragments cut the growth 7 to 600 times, and the precursor's own deposition thousands of times. The co-reactant by itself runs on all this cycle's steps, which depend on the precursor's ligands, so its own deposit, and whether growth counts as self-limited, can differ greatly between cycles on one face.", "rates": "Harmonic transition-state theory, on the adsorbates' own modes less a saddle's lowest, with those under 50 cm⁻¹ raised to that, and ideal gases with their full entropy. There's no tunnelling, and equivalent paths count once. Diffusion and a molecule's landing in its adsorbed state are assumed to have no barrier. An atom joins or leaves a solid, with no barrier, as a bare adatom. On a flat face a lone one usually lies well above the solid, so the last ligand may leave more easily at a real step or island. A metal atom can also do so with one of the face's O, as at a kink, and in a further run with one halogen. Either can give etching, which may or may not be real. Where DFT's layers of a compound film's own elements, or of Al or Zn, gather into islands, atoms also pass straight between those and the solids, which can speed etching as well as growth, though a step's values are a lone adatom's. Other atoms first have to leave theirs.", "simulation": "Our own mean-field rate equations, with 15 sites a nm² and nothing fitted to measurements, ran from the clean face for up to 100 cycles. Residues can go on building up for thousands, so even a growth that isn't marked as still changing may later fall, or stop. By-products never return, one with a metal, Si or B but no C or H leaves no faster than its vapour pressure in that functional allows (where it isn't also a reactant, and the calculated solids and 100 Pa of O2 can make it up; RPBE's is often many powers of ten above the others', and can give false etching), and the face keeps its structure. In a cycle, residues stay on top and block the face, and a solid that their chemical potentials favour is only noted. The precursor was also run by itself, on the steps that all its cycles on this face share, and once more with its metal's carbides, nitrides, oxides and phosphides free to grow and one atomic layer of the film within reach. Any carbon of its own can also become graphite, with no barrier, in a third such run, and in no other. In those three its own O, and its N except on a nitride, are crowded as its other fragments are. No other solid has a surface of its own, so the model can miss the growth of an oxide that ends a real window. The cycles ended sooner only where they repeated exactly, or were very slow to integrate. Any others are marked as still changing if their deposit varied by over 5% plus 0.005 atoms a nm² in the last 30, unless they swing. A swing's mean can depend on the time steps. The metal and each calculated compound of the film's two elements can grow, with no barrier to nucleation or to mixing, though a bare metal atom reaches a compound only through its pure solid, and one atomic layer of the earlier film can react in each cycle, or in the whole of a reactant's run by itself. Many windows rest on that depth. Bare foreign adatoms that are under 1e-20 a site name no solid, unless the face also holds islands of them, or bare carbon chains.", "crowding": "A fragment's binding weakens as in DFT's layers of it, or of one with the same two or more atoms other than H, and steeply beyond the densest, which a small cell can make too sharp for a large ligand. Any other, and NH3, is raised by the layer's spreading pressure times its van der Waals footprint, and if it's volatile by at most its binding. Any attraction in DFT's layers is left out, unless single atoms gather into islands. A gas with a calculated vapour pressure counts as volatile above 1e-4 Pa, a sharp switch that can itself start or stop the growth. Only this cycle's own layers lend their curves, so another cycle on this face may crowd the same fragment differently. A molecule that may lie on top of the layer takes almost no room, so one that evaporates slowly can pile up past a layer. A metal complex's saddle is raised as its reactants are, and any other by the mean of its two sides. There are no hydrogen bonds between unlike species, so NH3 and H2O are hindered too much. In 5678 of our rev-vdW-DF2 calculations of a fragment or a saddle in a layer of another, made after this rule was chosen, the mean rise was 0.52 eV, and 0.80 eV by this rule, whose mean error was 0.50 eV (77% of the rises' mean size). 40% of those layers were of O, CO, Cl or F, and 75% on pure metals. A full layer can jam, since a step's products need their whole size in it, which can give a false lack of growth. Growth can be very sensitive to those sizes: making one residue 7% smaller cut one cycle's a hundredfold, and giving fragments that differ only in H their own sizes, in place of one, moved some onsets by over 200 K, in several functionals alike. The model also assumes that H crowds only H, that bare metal atoms crowd only each other, that a co-reactant's own O, N, halogen, Si, B, Al or Zn species crowd only each other (but for O beside a halide or oxide precursor), and that all the rest crowd each other. In DFT's layers those groups do crowd each other. The assumption stands in for a real layer's defects and for reactions on top of it, so the groups' amounts can add up to more than a real face holds. One further run has a single group. Where a layer was calculated in two cells, and its lone fragment binds more strongly in the wider one than in the narrower, that gain is left out, as is any smaller repulsion."}, "checks_against_measurements": ["This model missed our pass mark against published processes (70% of each outcome right, and temperatures within 50 K, better than guessing their median and 75% in order). So did an earlier version, whose cases guided its changes. It ran at its own doses, on flat faces, and is fitted to no case, but wasn't built blind to any. Growth counted, self-limited or not, at any temperature that the paper tried, unless one foreign solid stayed favoured. The figures are rev-vdW-DF2's. Its new cases are too few for a pass. Of 6 processes that grew the metal, it grew it in 3, but all of those are just old cases with one more dose. In 6 that grew an oxide or a nitride, it grew no metal, but nothing else either. For 7 precursors, its temperatures of decomposition were a mean 219 K from the published ones (42% of the absolute temperature; +162 K with its sign), or 120 K (23%; +40 K) if their carbon can become graphite, against 85 K for guessing their median. Many of the published ones are only upper bounds, and one is disputed. On the old cases, which are no test of the changes, it grew the metal in 19 of the 24 that did (RPBE in 4, and rev-vdW-DF2 in 2 if every adsorbate crowds every other), and wrongly in 3 of the 11 that didn't. It was off by 78 K (16%; +58 K) in 18 lowest reported temperatures of growth, against 47 K for guessing, and by 267 K (50%; +255 K) in 8 of decomposition, or 126 K (24%; +37 K) with graphite, against 86 K. Temperatures outside 50 to 650 °C count as those ends, and without graphite 9 of the 15 precursors didn't decompose below 650 °C. Most of the processes that grew the metal burn the ligands of Ru, Rh or Ir, and none confirms the model's growth from a chloride, or of a silicide or an aluminide.", "The model also missed our pass mark on published processes for Co, Cu, Ni, Pt, W and four nitrides, with no silicide or aluminide among them. They were listed beforehand, but the model was then changed after runs on closely related cycles, and a few weren't calculated. In rev-vdW-DF2 it grew the metal in 13 of 15 that did (7 if every adsorbate crowds every other, and 4 in RPBE), though two of those were only a Cu precursor's own decomposition. The count stayed at 13 until more of nitrogen's steps were added, which made it 14, but that came after these results had been seen, so the gain is no test. It grew the metal in just 2 of 12 more that had been set aside as poorer tests. It grew a conducting nitride in 2 of 10 that did, and only from 450 °C. Of 28 that gave an oxide, another nitride or nothing, it wrongly grew the conductor in 11 (4 with that crowding), and nothing in 14. With O₂ or O₃ as the only co-reactant, all 12 processes of Co, Cu, Ni and W really gave oxides, but it gave the metal in 7. It was off by a mean 122 K (23% of the absolute temperature; +89 K with its sign) in 11 lowest reported temperatures of growth, most of all on the nitrides, against 79 K for guessing their median. In 11 temperatures of decomposition, many only bounds and none on Cu or Ni, it was off by 264 K (51%; +264 K), or 135 K (26%; +84 K) with graphite, against 66 K. Those figures count as 650 °C the 2 that didn't grow below that, and the 7 that didn't decompose (1 with graphite).", "Against the tabulated enthalpies of 26 whole reactions of 12 precursors (halides, carbonyls and RuO₄), for each molecule of precursor, the mean absolute error was 1.57 eV (47% of the mean size) in rev-vdW-DF2, 1.59 (47%) in r²SCAN+rVV10, 1.94 (57%) in optB88-vdW and 1.76 (52%) in RPBE. Every one was too far uphill in every method, so the methods' spread doesn't show this error. VASP repeated three of them in all but RPBE, and was a further 0.05 to 0.36 eV uphill (2% to 13% of the error). In rev-vdW-DF2, 93 differences between them of over 0.3 eV (5.1 on average) were 15% off, and 95% had the right sign. So rev-vdW-DF2 missed our pass mark (0.5 eV and 15%). For 3 that burn two precursors' ligands, the mean absolute error was 5.53 eV (8.9% of the mean size) in rev-vdW-DF2, 4.46 (7.1%) in r²SCAN+rVV10, 5.67 (9.1%) in optB88-vdW and 4.88 (7.8%) in RPBE. So rev-vdW-DF2 missed our pass mark (the same).", "Against 15 barriers of small molecules on Ru, Rh, Ir and NiAl, derived from measurements (three are those of functionals that match molecular beams, one of them RPBE), the mean absolute error was 0.41 eV (46% of the mean size) in rev-vdW-DF2, 0.50 (55%) in r²SCAN+rVV10, 0.35 (39%) in optB88-vdW and 0.16 (18%) in RPBE. On average rev-vdW-DF2 put the 7 from the gas 0.56 eV (77%) too low, the 5 splittings on the surface 0.29 eV (31%) too low and the 3 recombinations 0.28 eV (22%) too high. In rev-vdW-DF2, 29 differences between them of over 0.2 eV (0.87 on average) were 58% off, and 86% had the right sign. So rev-vdW-DF2 missed our pass mark (0.2 eV and 25%, with differences under 50% off and 85% right in sign). RPBE met it. Trends between faces are barely tested. No measured case had a halogen, a precursor or a large ligand, or was on Mo or a silicide.", "Against 9 binding energies of H, O and small molecules on Ru, Rh and Ir, derived from measurements, the mean absolute error was 0.33 eV (29% of the mean size) in rev-vdW-DF2, 0.49 (43%) in r²SCAN+rVV10, 0.33 (29%) in optB88-vdW and 0.29 (25%) in RPBE. In rev-vdW-DF2, all of them were too strong. RPBE's error is mostly that of NH₃ and two alkanes, which it binds too weakly or not at all. In rev-vdW-DF2, 7 differences between them of over 0.2 eV (0.61 on average) were 25% off, and 100% had the right sign. So rev-vdW-DF2 missed our pass mark (0.2 eV and 25%, with differences under 50% off and 85% right in sign). Trends between faces are barely tested. No measured case had a halogen, a precursor or a large ligand, or was on Mo or a compound."], "this_network": {"fragments": 69, "steps": {"with a saddle": 105, "with no saddle on their lowest proposed path": 1, "with an estimated top": 1, "dropped, since a fragment of theirs falls apart by itself": 1}, "layers": 16}, "how_steps_are_given": "Each functional's list is the reaction energy and the barrier (electronic, in eV), and log10 of the rate constant per second at 200, 300 and 400 °C. All are for the bare face, and count from reactants that lie apart, so crowding changes them. A rate is the constant times each reactant's coverage, and a landing's is for one site at its dose's pressure. The bonds and the prefactor are rev-vdW-DF2's, and the prefactor goes with the electronic barrier at 300 °C. The lists of fastest steps rank only scissions, chosen transfers and desorption, and not additions or most other reverse steps, which may be faster.", "cycle": {"simulation": "rev-vdW-DF2's at 300 °C", "outcome": "unlimited growth, with solid ZrC favoured; the precursor by itself deposits more if its residues can form ZrC", "its last cycle's balance for each Zr atom, to two figures, without traces but with side reactions, which an endless supply of gas can make huge": "4.9 Zr(N(CH3)2)4(g) + 2.1 [AlCl3]2(g) + 2.8 AlCl3(g) → 0.01 Zr2Al3(s) + 0.72 ZrAl2(s) + 0.26 ZrAl3(s) + 3.9 ZrCl4(g) + 0.67 AlHCl2(g) + 4.1 AlCl(g) + 20 CH3NCH2(g) + 0.058 C2H2(g) + 9.5 H2(g)", "route": "One closed route along that cycle's net flows, for one unit of ZrAl2. Others run beside it, so its net reaction needn't be the balance. This route uses up ZrAl2 in the dose of Zr(N(CH3)2)4, unlike the simulated dose as a whole, which gains it. On balance this route takes up no H2.", "net": {"reaction": "5/2 Zr(N(CH3)2)4(g) + [AlCl3]2(g) → ZrAl2(s) + 3/2 ZrCl4(g) + 10 CH3NCH2(g) + 5 H2(g)", "electronic energy, and free energy at 200, 300 and 400 °C with each gas at 1 bar, in eV": {"rev-vdW-DF2": [13.77, 3.39, 1.58, -0.23], "r²SCAN+rVV10": [15.1, 4.72, 2.91, 1.1], "optB88-vdW": [14.27, 3.89, 2.08, 0.27], "RPBE": [10.97, 0.59, -1.21, -3.03]}, "agreement": "The functionals disagree on the sign at 300 °C, where they differ by up to 4.12 eV, or 212% of its mean size."}, "doses": [{"dose": "Zr(N(CH3)2)4", "sum": "15/2 ZrAl2(s) + 5/2 Zr(N(CH3)2)4(g) → 5 Zr2Al3(s) + 10 CH3NCH2(g) + 5 H2(g)", "steps": [{"step": "Zr(N(CH3)2)4(g) → Zr(N(CH3)2)4*", "times": "5/2", "rev-vdW-DF2": [-2.56, 0.0, 3.7, 3.7, 3.6], "r²SCAN+rVV10": [-2.82, 0.0, 3.7, 3.7, 3.6], "optB88-vdW": [-2.67, 0.0, 3.7, 3.7, 3.6], "RPBE": [-0.17, 0.0, -6.2, -6.2, -6.2]}, {"step": "Zr(N(CH3)2)4* → Zr(N(CH3)2)3* + N(CH3)2*", "times": "5/2", "rev-vdW-DF2": [-1.14, 0.17, 11.1, 11.4, 11.6], "r²SCAN+rVV10": [-1.2, 0.13, 11.5, 11.7, 11.9], "optB88-vdW": [0.21, 10.6, 11.0, 11.2], "RPBE": [-1.29, 0.27, 10.0, 10.5, 10.8], "bonds_at_the_saddle": "Zr–N 3.24 Å", "log10_prefactor": 12.9}, {"step": "Zr(N(CH3)2)3* → Zr(N(CH3)2)2* + N(CH3)2*", "times": "5/2", "rev-vdW-DF2": [-0.53, 0.94, 2.6, 4.4, 5.6], "r²SCAN+rVV10": [-0.56, 1.09, 1.1, 3.1, 4.5], "optB88-vdW": [-0.48, 0.92, 2.9, 4.6, 5.8], "RPBE": [-0.57, 0.95, 2.6, 4.3, 5.5], "bonds_at_the_saddle": "Zr–N 3.39 Å", "log10_prefactor": 12.6}, {"step": "Zr(N(CH3)2)2* → Zr(CH3NCH2)(N(CH3)2)* + H*", "times": "10", "rev-vdW-DF2": [0.0, 0.55, 8.4, 9.2, 9.7], "r²SCAN+rVV10": [0.0, 0.59, 7.9, 8.8, 9.4], "optB88-vdW": [0.04, 0.6, 7.8, 8.7, 9.3], "RPBE": [0.16, 0.62, 7.6, 8.5, 9.1], "bonds_at_the_saddle": "C–H 1.63 Å", "log10_prefactor": 14.0}, {"step": "Zr(CH3NCH2)(N(CH3)2)* → Zr(N(CH3)2)* + CH3NCH2*", "times": "10", "rev-vdW-DF2": [0.96, 1.47, -1.5, 1.3, 3.2], "r²SCAN+rVV10": [1.08, 1.62, -3.0, 0.0, 2.1], "optB88-vdW": [0.91, 1.38, -0.5, 2.1, 3.9], "RPBE": [0.66, 1.01, 3.5, 5.4, 6.7], "bonds_at_the_saddle": "Zr–N 3.49 Å", "log10_prefactor": 14.2}, {"step": "Zr(N(CH3)2)* → Zr* + N(CH3)2*", "times": "5/2", "rev-vdW-DF2": [-0.05, 0.97, 1.9, 3.6, 4.9], "r²SCAN+rVV10": [-0.09, 1.06, 0.9, 2.9, 4.2], "optB88-vdW": [-0.04, 0.96, 2.0, 3.7, 4.9], "RPBE": [0.25, 1.26, -1.2, 1.1, 2.7], "bonds_at_the_saddle": "Zr–C 3.46 Å", "log10_prefactor": 12.2}, {"step": "Zr(N(CH3)2)* + N(CH3)2* → Zr(N(CH3)2)2*", "times": "15/2", "note": "Its lowest proposed path had no saddle. Any further barrier is the height of a pose on that path over the lowest one.", "rev-vdW-DF2": [0.01, 2.0, 3.9, 5.3], "r²SCAN+rVV10": [-0.01, 1.12, 1.1, 3.2, 4.7], "optB88-vdW": [0.0, 1.02, 2.2, 4.1, 5.5], "RPBE": [0.36, 1.41, -2.0, 0.7, 2.5], "log10_prefactor": 13.1}, {"step": "CH3NCH2* → CH3NCH2(g)", "times": "10", "rev-vdW-DF2": [1.59, 1.59, 1.7, 4.6, 6.5], "r²SCAN+rVV10": [1.68, 1.68, 0.8, 3.8, 5.9], "optB88-vdW": [1.64, 1.64, 1.2, 4.1, 6.2], "RPBE": [0.67, 0.67, 11.6, 12.7, 13.1], "log10_prefactor": 18.6}, {"step": "2 H* → H2*", "times": "5", "note": "Its top is the highest of several saddles.", "rev-vdW-DF2": [0.5, 1.0, 2.9, 4.7, 6.0], "r²SCAN+rVV10": [0.6, 1.1, 1.8, 3.8, 5.2], "optB88-vdW": [0.48, 1.07, 2.1, 4.1, 5.5], "RPBE": [0.38, 1.03, 2.6, 4.5, 5.8], "bonds_at_the_saddle": "H–H 1.08 Å", "log10_prefactor": 13.5}, {"step": "H2* → H2(g)", "times": "5", "rev-vdW-DF2": [0.06, 0.06, 11.4, 11.4, 11.3], "r²SCAN+rVV10": [0.05, 0.05, 11.5, 11.4, 11.4], "optB88-vdW": [0.07, 0.07, 11.3, 11.3, 11.2], "RPBE": [-0.01, 0.0, 12.1, 11.9, 11.8], "log10_prefactor": 11.9}, {"step": "Zr* → Zr(s)", "times": "5/2", "reaction_energy_eV": {"rev-vdW-DF2": -0.55, "r²SCAN+rVV10": -0.43, "optB88-vdW": -0.56, "RPBE": -0.34}}, {"step": "2 ZrAl2(s) → Zr2Al3(s) + Al*", "times": "15/4", "reaction_energy_eV": {"rev-vdW-DF2": 0.63, "r²SCAN+rVV10": 0.85, "optB88-vdW": 0.58, "RPBE": 0.62}}, {"step": "1/3 Zr(s) + Al* → 1/3 ZrAl3(s)", "times": "15/2", "reaction_energy_eV": {"rev-vdW-DF2": -0.68, "r²SCAN+rVV10": -0.76, "optB88-vdW": -0.66, "RPBE": -0.64}}, {"step": "2/3 ZrAl3(s) → 1/3 Zr2Al3(s) + Al*", "times": "15/4", "reaction_energy_eV": {"rev-vdW-DF2": 0.47, "r²SCAN+rVV10": 0.51, "optB88-vdW": 0.44, "RPBE": 0.42}}]}, {"dose": "AlCl3", "sum": "5 Zr2Al3(s) + [AlCl3]2(g) → 17/2 ZrAl2(s) + 3/2 ZrCl4(g)", "steps": [{"step": "[AlCl3]2(g) → 2 AlCl3*", "rev-vdW-DF2": [-3.17, 0.0, 4.6, 3.9, 2.5], "r²SCAN+rVV10": [-3.18, 0.0, 4.7, 4.5, 3.7], "optB88-vdW": [-3.1, 0.0, 4.7, 4.1, 2.8], "RPBE": [-1.85, 0.0, 2.6, 1.1, 0.0]}, {"step": "AlCl3* → AlCl2* + Cl*", "times": "2", "rev-vdW-DF2": [-0.02, 0.14, 11.3, 11.6, 11.8], "r²SCAN+rVV10": [0.03, 0.19, 10.8, 11.2, 11.4], "optB88-vdW": [0.02, 0.16, 11.1, 11.4, 11.6], "RPBE": [-0.08, 0.15, 11.2, 11.5, 11.7], "bonds_at_the_saddle": "Al–Cl 2.97 Å", "log10_prefactor": 12.8}, {"step": "AlCl2* → AlCl* + Cl*", "times": "2", "rev-vdW-DF2": [0.1, 0.26, 9.9, 10.4, 10.7], "r²SCAN+rVV10": [0.02, 0.29, 9.6, 10.2, 10.6], "optB88-vdW": [0.12, 0.26, 9.9, 10.4, 10.7], "RPBE": [0.02, 0.23, 10.2, 10.7, 11.0], "bonds_at_the_saddle": "Al–Cl 3.08 Å", "log10_prefactor": 12.7}, {"step": "AlCl* → Al* + Cl*", "times": "2", "rev-vdW-DF2": [-0.34, 0.27, 9.5, 10.0, 10.3], "r²SCAN+rVV10": [-0.29, 0.42, 7.9, 8.7, 9.2], "optB88-vdW": [-0.33, 0.27, 9.5, 10.0, 10.3], "RPBE": [-0.24, 0.37, 8.5, 9.1, 9.6], "bonds_at_the_saddle": "Al–Cl 2.81 Å", "log10_prefactor": 12.4}, {"step": "Zr2Al3(s) + Al* → 2 ZrAl2(s)", "times": "5", "reaction_energy_eV": {"rev-vdW-DF2": -0.63, "r²SCAN+rVV10": -0.85, "optB88-vdW": -0.58, "RPBE": -0.62}}, {"step": "1/2 ZrAl2(s) → 1/2 Zr(s) + Al*", "times": "3", "reaction_energy_eV": {"rev-vdW-DF2": 0.83, "r²SCAN+rVV10": 0.98, "optB88-vdW": 0.8, "RPBE": 0.8}}, {"step": "Zr(s) → Zr*", "times": "3/2", "reaction_energy_eV": {"rev-vdW-DF2": 0.55, "r²SCAN+rVV10": 0.43, "optB88-vdW": 0.56, "RPBE": 0.34}}, {"step": "Zr* + Cl* → ZrCl*", "times": "3/2", "rev-vdW-DF2": [-0.76, 0.48, 7.8, 8.7, 9.3], "r²SCAN+rVV10": [-0.78, 0.57, 6.9, 7.9, 8.7], "optB88-vdW": [-0.79, 0.46, 8.0, 8.9, 9.5], "RPBE": [-0.86, 0.48, 7.7, 8.6, 9.3], "bonds_at_the_saddle": "Zr–Cl 3.53 Å", "log10_prefactor": 12.9}, {"step": "ZrCl* + Cl* → ZrCl2*", "times": "3/2", "rev-vdW-DF2": [-0.1, 0.6, 6.4, 7.6, 8.3], "r²SCAN+rVV10": [-0.11, 0.66, 5.8, 7.0, 7.9], "optB88-vdW": [-0.1, 0.59, 6.5, 7.6, 8.4], "RPBE": [0.0, 0.65, 6.0, 7.2, 8.0], "bonds_at_the_saddle": "Zr–Cl 3.36 Å", "log10_prefactor": 12.8}, {"step": "ZrCl2* + Cl* → ZrCl3*", "times": "3/2", "rev-vdW-DF2": [0.16, 0.55, 6.2, 7.3, 8.0], "r²SCAN+rVV10": [0.21, 0.63, 5.4, 6.6, 7.4], "optB88-vdW": [0.16, 0.54, 6.3, 7.4, 8.1], "RPBE": [0.35, 0.72, 4.5, 5.9, 6.8], "bonds_at_the_saddle": "Zr–Cl 3.37 Å", "log10_prefactor": 12.2}, {"step": "ZrCl3* + Cl* → ZrCl4*", "times": "3/2", "rev-vdW-DF2": [-0.47, 0.5, 7.4, 8.4, 9.0], "r²SCAN+rVV10": [-0.55, 0.57, 6.6, 7.7, 8.5], "optB88-vdW": [-0.49, 0.46, 7.9, 8.7, 9.3], "RPBE": [-0.35, 0.46, 7.9, 8.7, 9.3], "bonds_at_the_saddle": "Zr–Cl 5.70 Å", "log10_prefactor": 12.8}, {"step": "ZrCl4* → ZrCl4(g)", "times": "3/2", "rev-vdW-DF2": [2.44, 2.44, -7.7, -3.3, -0.3], "r²SCAN+rVV10": [2.6, 2.6, -9.4, -4.8, -1.6], "optB88-vdW": [2.44, 2.44, -7.7, -3.3, -0.3], "RPBE": [1.11, 1.11, 6.5, 8.4, 9.7], "log10_prefactor": 18.1}]}]}, "competing_reactions": {"fastest_steps_of_each_reactant_and_ligand": {"Zr(N(CH3)2)4*": [{"step": "Zr(N(CH3)2)4* → Zr(N(CH3)2)3* + N(CH3)2*", "values": "as above"}, {"step": "Zr(N(CH3)2)4* → Zr(CH3NCH2)(N(CH3)2)3* + H*", "rev-vdW-DF2": [-0.27, 0.78, 6.2, 7.4, 8.2], "r²SCAN+rVV10": [-0.31, 0.86, 5.3, 6.7, 7.6], "optB88-vdW": [-0.25, 0.83, 5.7, 7.0, 7.9], "RPBE": [-0.15, 0.92, 4.7, 6.2, 7.2], "bonds_at_the_saddle": "C–H 1.61 Å", "log10_prefactor": 14.3}, {"step": "Zr(N(CH3)2)4* + H* → Zr(N(CH3)2)3* + HN(CH3)2*", "rev-vdW-DF2": [-0.47, 1.24, 0.7, 2.9, 4.5], "r²SCAN+rVV10": [-0.53, 1.3, 0.1, 2.4, 4.1], "optB88-vdW": [-0.34, 1.36, -0.6, 1.9, 3.6], "RPBE": [-0.83, 1.3, 0.0, 2.4, 4.0], "bonds_at_the_saddle": "Zr–N 4.00 Å, N–H 1.51 Å", "log10_prefactor": 13.8}, {"step": "Zr(N(CH3)2)4* → Zr(N(CH3)2)4(g)", "rev-vdW-DF2": [2.56, 2.56, -2.6, 1.9, 5.0], "r²SCAN+rVV10": [2.82, 2.82, -5.3, -0.3, 3.2], "optB88-vdW": [2.67, 2.67, -3.8, 0.9, 4.2], "RPBE": [0.17, 0.17, 13.0, 13.1, 13.1], "log10_prefactor": 24.5}], "AlCl3*": [{"step": "AlCl3* → AlCl2* + Cl*", "values": "as above"}, {"step": "AlCl3* → AlCl3(g)", "rev-vdW-DF2": [2.21, 2.21, -6.4, -2.5, 0.3], "r²SCAN+rVV10": [2.31, 2.31, -7.4, -3.3, -0.4], "optB88-vdW": [2.2, 2.2, -6.2, -2.3, 0.4], "RPBE": [1.38, 1.38, 2.5, 4.9, 6.5], "log10_prefactor": 17.0}], "H2*": [{"step": "H2* → H2(g)", "values": "as above"}, {"step": "H2* → 2 H*", "note": "Its top is the highest of several saddles.", "rev-vdW-DF2": [-0.5, 0.49, 5.4, 6.1, 6.6], "r²SCAN+rVV10": [-0.6, 0.51, 5.2, 6.0, 6.5], "optB88-vdW": [-0.48, 0.59, 4.4, 5.3, 5.9], "RPBE": [-0.38, 0.65, 3.7, 4.7, 5.4], "bonds_at_the_saddle": "H–H 1.08 Å", "log10_prefactor": 10.4}], "N(CH3)2*": [{"step": "N(CH3)2* → CH3NCH2* + H*", "rev-vdW-DF2": [0.98, 1.55, -1.7, 1.0, 2.8], "r²SCAN+rVV10": [1.07, 1.67, -3.0, -0.1, 1.9], "optB88-vdW": [0.95, 1.49, -1.1, 1.4, 3.3], "RPBE": [1.18, 1.46, -0.7, 1.8, 3.5], "bonds_at_the_saddle": "C–H 2.05 Å", "log10_prefactor": 14.6}, {"step": "N(CH3)2* → CH3N* + CH3*", "rev-vdW-DF2": [-0.1, 2.13, -7.3, -3.5, -0.8], "r²SCAN+rVV10": [-0.07, 2.31, -9.1, -5.0, -2.1], "optB88-vdW": [-0.21, 2.08, -6.7, -3.0, -0.4], "RPBE": [-0.07, 2.15, -7.4, -3.6, -0.9], "bonds_at_the_saddle": "N–C 2.25 Å", "log10_prefactor": 15.3}]}, "the_precursor_alone": {"about": "One dose and purge of the precursor on the clean face at 400 °C, in rev-vdW-DF2's simulation.", "gases_given_off_less_taken_up_per_nm2": {"CH3NCH2(g)": 830, "H2(g)": 430, "Zr(N(CH3)2)4(g)": -210, "C2H2(g)": 6.2, "HCN(g)": 0.65, "C2H4(g)": 0.25, "HN(CH3)2(g)": 0.11}, "left_on_each_nm2": {"N*": 7.1, "Zr*": 1.2, "C*": 0.89, "C2*": 0.54}, "one_of_its_routes": "Zr(N(CH3)2)4(g) → Zr(s) + 4 CH3NCH2(g) + 2 H2(g)", "steps": [{"step": "Zr(N(CH3)2)4(g) → Zr(N(CH3)2)4*", "values": "as above"}, {"step": "Zr(N(CH3)2)4* → Zr(N(CH3)2)3* + N(CH3)2*", "values": "as above"}, {"step": "Zr(N(CH3)2)3* → Zr(N(CH3)2)2* + N(CH3)2*", "values": "as above"}, {"step": "Zr(N(CH3)2)2* → Zr(CH3NCH2)(N(CH3)2)* + H*", "values": "as above"}, {"step": "Zr(CH3NCH2)(N(CH3)2)* → Zr(N(CH3)2)* + CH3NCH2*", "values": "as above"}, {"step": "Zr(N(CH3)2)* → Zr* + N(CH3)2*", "values": "as above"}, {"step": "N(CH3)2* → CH3NCH2* + H*", "times": "3", "values": "as above"}, {"step": "CH3NCH2* → CH3NCH2(g)", "times": "4", "values": "as above"}, {"step": "2 H* → H2*", "times": "2", "values": "as above"}, {"step": "H2* → H2(g)", "times": "2", "values": "as above"}, {"step": "Zr* → Zr(s)", "values": "as above"}]}, "by_thermodynamics": {"about": "Each reactant's most favourable overall reaction by itself or with the film, whatever its rate, among the calculated solids and this network's gases, by rev-vdW-DF2's free energy at 300 °C.", "Zr(N(CH3)2)4": {"reaction": "40/13 ZrAl3(s) + Zr(N(CH3)2)4(g) → 17/13 Al4C3(s) + 4 AlN(s) + 53/13 ZrC(s) + 12 H2(g)", "electronic energy, and free energy at 200, 300 and 400 °C with each gas at 1 bar, in eV": {"rev-vdW-DF2": [-10.34, -18.18, -19.25, -20.35], "r²SCAN+rVV10": [-10.88, -18.72, -19.79, -20.89], "optB88-vdW": [-12.06, -19.9, -20.97, -22.07], "RPBE": [-5.48, -13.32, -14.39, -15.49]}, "agreement": "The functionals agree on the sign at 300 °C, where they differ by up to 6.58 eV, or 35% of its mean size."}, "AlCl3": {"reaction": "AlCl3(g) → 1/2 [AlCl3]2(g)", "electronic energy, and free energy at 200, 300 and 400 °C with each gas at 1 bar, in eV": {"rev-vdW-DF2": [-0.63, -0.22, -0.14, -0.06], "r²SCAN+rVV10": [-0.72, -0.3, -0.23, -0.15], "optB88-vdW": [-0.65, -0.24, -0.16, -0.08], "RPBE": [-0.46, -0.05, 0.03, 0.11]}, "agreement": "The functionals disagree on the sign at 300 °C, where they differ by up to 0.26 eV, or 186% of its mean size."}, "H2": "none"}, "decomposition_in_the_gas": {"method": "Single points in Gaussian bases in our DFT code, on PBE0-D3(BJ) structures, for the single steps that a search with the learned potential OrbMol-v2 found likeliest. Saddles have transition-state theory's rates, and bonds that break without one a ceiling, from rejoining at every collision. The rates are for 10 Pa of the vapour in 100 Pa of N2, and are forward ones alone, so less is lost where the products rejoin. Surfaces, chains and routes of several steps aren't counted, and can be far faster. Against 5 measured rates of silanes' and aluminium alkyls' eliminations at high pressure, the rates were off by a mean factor of 18.1 in ωB97M-V, 19.8 in PBE0-D3(BJ) and 86.0 in r²SCAN-D4. As free-energy barriers, in ωB97M-V, 8 differences between them of over 0.2 eV (0.68 on average) were 29% off, and 100% had the right sign. So ωB97M-V missed our pass mark (tenfold, with differences under 50% off and 85% right in sign). No transition metal's rate was checked, nor the slowing at low pressure. These rates aren't in the simulation.", "Zr(N(CH3)2)4": {"fastest_at_400_°C": "Zr(N(CH3)2)4 → Zr(CH3NCH2)(N(CH3)2)2 + HN(CH3)2", "log10 of the calculated channels' forward rate per second at 200, 300 and 400 °C": {"ωB97M-V": [-5.9, -2.2, 0.6], "PBE0-D3(BJ)": [-6.7, -2.3, 0.8], "r²SCAN-D4": [-6.7, -2.6, 0.5], "ωB97M(2)": [-6.3, -2.5, 0.5]}}, "AlCl3": {"fastest_at_400_°C": "AlCl3 → AlCl2 + Cl", "log10 of a ceiling on the calculated channels' forward rate per second at 200, 300 and 400 °C": {"ωB97M-V": [-40.4, -30.4, -24.0], "PBE0-D3(BJ)": [-38.6, -28.8, -22.6], "r²SCAN-D4": [-38.8, -29.1, -22.9], "ωB97M(2)": [-39.3, -29.6, -23.4], "CCSD(T)": [-39.3, -29.6, -23.4]}, "notes_on_the_results": {"doubts": ["The splitting of Al2Cl6 isn't counted as decomposition. In ωB97M-V, 0.134% of the formula units in 10 Pa are single AlCl3 at 100 °C, and 99.8% at 400 °C. The total lacks their reactions with each other, and the oligomers' own channels."]}}, "H2": {"fastest_at_400_°C": "H2 → 2 H", "log10 of a ceiling on the calculated channels' forward rate per second at 200, 300 and 400 °C": {"ωB97M-V": [-39.8, -31.6, -25.8], "PBE0-D3(BJ)": [-38.0, -30.1, -24.5], "r²SCAN-D4": [-39.4, -31.3, -25.6], "ωB97M(2)": [-39.8, -31.6, -25.8], "CCSD(T)": [-40.2, -31.9, -26.1]}}}}, "simulated_growth": {"about": "Simulated every 25 °C. Growth is the metal's atoms a nm² in the last cycle, and counts from 0.15. It's unlimited, as in chemical vapour deposition, if it's over 30 or if a dose of the precursor by itself still deposits over a quarter as much after 200 to 1,900 s of it, on the shared steps, which lack any traps or routes that this cycle's add. That deposit may then still be changing, by tenfold or more. What one reactant deposits otherwise is named at about that share, and etching is a net loss of the metal. Such rates assume an endless supply of gas. Self-limited growth needn't be saturated, since the cycle may clear the residues that stop a reactant by itself. A window is where growth is self-limited, the metal's share of the deposit is within 9 at.% of the film's, the precursor doesn't go on depositing with its residues, and no foreign solid is named. One is named only if it's favoured at the end of every dose (in unlimited growth, of the precursor's), among the elements and the incomplete set of compounds, nearly all binary, that were calculated. The face also has to hold over one atom a nm² of each of its foreign elements, even if only in whole ligands, so a solid may be favoured within a window too. Of several, the one that gains most for each of its atoms is named, though another may be more stable. All four functionals put every checked deposition from a halide, a carbonyl or RuO4 too far uphill, by about half of its enthalpy's mean size, so a lack of growth, or etching, may be false even where they agree.", "doubt": "Any metal from the precursor by itself grows at this compound face's rates, though it would soon cover the face, so such growth may be false. The precursor's carbon has no sink in the model's main runs, so any that stays shuts the face, and limits the growth by assumption. A lack of deposition by the precursor alone, or a window's upper end, is therefore no sign that it's stable. In the other limit, if its carbon can also become graphite with no barrier, which may be too easy, the precursor alone first goes on depositing at 225 °C in rev-vdW-DF2. Only bare C atoms and chains become graphite, so any other fragments can jam the face, and delay that by over 100 K. No calculated solid limits how fast AlHCl2 can leave, so that volatility is assumed. Growth counts as self-limited at 325 °C in optB88-vdW, though it's unlimited at a lower temperature. Only thresholds tell the two apart, so it may still rise in step with the dose. Up to 400 °C the film is etched as ZrCl4 in only some functionals (350 to 400 °C in rev-vdW-DF2; 350 to 400 °C in optB88-vdW; 250 to 400 °C in RPBE), so that may be their error. In rev-vdW-DF2 at 350 to 400 °C a dose converts or removes nearly all of the main solid in the one layer within reach, so with a deeper reach it might go on. Near or below the simulated amounts of N*, DFT's layers rebuild the face or react, so their saturation is unsure, and a real face may go on reacting.", "rev-vdW-DF2": {"°C": [100, 150, 200, 250, 300, 350, 400], "Zr in a cycle": [0.0095, 0, -0.011, 0.012, 0.32, -0.65, -3.8], "Al in a cycle": [-0.013, 0, -0.033, 0.026, 0.72, -1.9, -11], "Zr from the precursor alone, with no sink for its carbon": [0, 0, 0.046, 0.068, 1.1, 6.4, 23], "the same if its residues can form solids": [0, 0, 0.059, 0.17, 17, 170, 550], "Zr from the precursor alone, if its residues can form solids, and its carbon graphite, with no barrier": [0, 0, 0.09, 0.83, 21, 200, 1200], "still_changing_in_the_last_cycle": "250 to 350 °C", "C left in broken ligands by its first dose": [1.9, 1.9, 1.7, 5.1, 5.5, 5.5, 2.0], "at_275_°C_where_the_cycles_give_no_growth": {"left_on_each_nm2": {"N*": 7.2, "Cl*": 2.6, "C2H2*": 0.96, "C2*": 0.15}, "most_limiting_step": "Zr(CH3NCH2)(N(CH3)2)* → Zr(N(CH3)2)* + CH3NCH2*, in the dose and purge of Zr(N(CH3)2)4. Its barrier on the bare face is 1.47 eV. Made ten times faster both ways, it raises the growth a few cycles later from 0.021 to 0.77, the most of 10 tried that pile up no residue. Over the last 20 of 200 more cycles the mean growth is 0.34 with that haste, and 0.057 without."}}, "r²SCAN+rVV10": {"°C": [100, 150, 200, 250, 300, 350, 400], "Zr in a cycle": [0, 0, 0, 0.016, 0.043, 0.12, 0.21], "Al in a cycle": [-0.0055, 0, 0.0078, 0.033, 0.092, 0.27, 0.46], "Zr from the precursor alone, with no sink for its carbon": [0, 0, 0, 0.072, 0.12, 0.074, 1.6], "the same if its residues can form solids": [0, 0, 0, 0.09, 0.32, 3.9, 130], "Zr from the precursor alone, if its residues can form solids, and its carbon graphite, with no barrier": [0, 0, 0, 0.1, 0.25, 15, 130], "still_changing_in_the_last_cycle": "275 to 450 °C", "earlier_cycles_that_did_grow_where_the_last_doesn't,_if_ten_or_more": {"325 °C": 20, "350 °C": 70}, "C left in broken ligands by its first dose": [0.18, 2.0, 2.5, 2.1, 5.2, 5.7, 5.5], "at_350_°C_where_the_cycles_give_no_growth": {"left_on_each_nm2": {"N*": 9.5, "Cl*": 2.1, "C*": 0.22, "C2H2*": 0.16}, "most_limiting_step": "Zr(CH3NCH2)(N(CH3)2)* → Zr(N(CH3)2)* + CH3NCH2*, in the dose and purge of Zr(N(CH3)2)4. Its barrier on the bare face is 1.62 eV. Made ten times faster both ways, it raises the growth a few cycles later from 0.12 to 0.72, the most of 28 tried that pile up no residue. Over the last 20 of 200 more cycles the mean growth is 0.16 with that haste, and 0.068 without."}}, "optB88-vdW": {"°C": [100, 150, 200, 250, 300, 350, 400], "Zr in a cycle": [0.0094, -0.0061, -0.062, -0.089, 5.3, -3.8, -3.8], "Al in a cycle": [-0.016, -0.0079, -0.19, -0.27, 11, -11, -11], "Zr from the precursor alone, with no sink for its carbon": [0, 0, 0.039, 0.44, 7.5, 1.2, 5.5], "the same if its residues can form solids": [0, 0, 0.058, 0.72, 120, 520, 1200], "Zr from the precursor alone, if its residues can form solids, and its carbon graphite, with no barrier": [0, 0, 0.077, 6.7, 130, 750, 2900], "still_changing_in_the_last_cycle": "150, 250 and 300 to 325 °C", "C left in broken ligands by its first dose": [1.5, 1.5, 2.8, 5.1, 5.0, 5.5, 2.4], "at_250_°C_where_the_cycles_give_no_growth": {"left_on_each_nm2": {"N*": 3.9, "Cl*": 2.5, "CH2*": 2.5, "C*": 1.6}, "most_limiting_step": "Zr(CH3NCH2)(N(CH3)2)* → Zr(N(CH3)2)* + CH3NCH2*, in the dose and purge of Zr(N(CH3)2)4. Its barrier on the bare face is 1.38 eV. Made ten times faster both ways, it raises the growth a few cycles later from -0.087 to 1.1, the most of 28 tried that pile up no residue. Over the last 20 of 200 more cycles the mean growth is 0.93 with that haste, and -0.046 without."}}, "RPBE": {"°C": [100, 150, 200, 250, 300, 350, 400], "Zr in a cycle": [0, 0, -0.0084, -3.8, -3.8, -3.8], "Al in a cycle": [0, -0.0071, -0.029, -11, -11, -11], "Zr from the precursor alone, with no sink for its carbon": [0, 0, 0, 0, 0, 0, 0], "Zr from the precursor alone, if its residues can form solids, and its carbon graphite, with no barrier": [0, 0, 0, 0, 0, 0, 0], "still_changing_in_the_last_cycle": "200 °C", "where_the_film_loses_almost_only_Al,_which_can't_last": "125 to 175 °C", "C left in broken ligands by its first dose": [0, 0, 0, 0, 0, 0, 0], "at_225_°C_where_the_cycles_give_no_growth": {"left_on_each_nm2": {"Cl*": 1.2}}}, "rev-vdW-DF2, if every adsorbate crowds every other": {"50 to 225 °C": "no growth of ZrAl3, with solid ZrN favoured", "250 to 275 °C": "unlimited growth, with solid ZrN favoured", "300 to 375 °C": "unlimited growth, with solid ZrN favoured; the precursor by itself deposits more if its residues can form ZrC", "400 °C": "etching; a dose converts or removes nearly all of the main solid within reach, so the amounts may depend on that assumed depth; the precursor by itself deposits more if its residues can form ZrC", "425 to 475 °C": "etching; a dose converts or removes nearly all of the main solid within reach, so the amounts may depend on that assumed depth; the precursor by itself deposits more if its residues can form ZrN", "500 to 525 °C": "etching; a dose converts or removes nearly all of the main solid within reach, so the amounts may depend on that assumed depth; the precursor by itself deposits more if its residues can form ZrC", "550 to 650 °C": "etching; a dose converts or removes nearly all of the main solid within reach, so the amounts may depend on that assumed depth; the precursor by itself deposits more if its residues can form Zr3N4"}, "rev-vdW-DF2, if a metal atom can join or leave the film with one halogen, as at a kink": {"50 to 100 °C": "no growth of ZrAl3, with solid ZrN favoured", "125 to 200 °C": "no growth of ZrAl3, with solid AlN favoured", "225 °C": "etching, with solid AlN favoured", "250 to 275 °C": "etching, with solid AlN favoured; the precursor by itself deposits more if its residues can form ZrC", "300 to 325 °C": "etching, with solid AlN favoured; a dose converts or removes nearly all of the main solid within reach, so the amounts may depend on that assumed depth; the precursor by itself deposits more if its residues can form ZrC", "350 to 500 °C": "etching; a dose converts or removes nearly all of the main solid within reach, so the amounts may depend on that assumed depth; the precursor by itself deposits more if its residues can form ZrC", "525 °C": "etching; a dose converts or removes nearly all of the main solid within reach, so the amounts may depend on that assumed depth; the precursor by itself deposits more if its residues can form Zr3N4", "550 °C": "etching; a dose converts or removes nearly all of the main solid within reach, so the amounts may depend on that assumed depth", "575 to 600 °C": "etching; a dose converts or removes nearly all of the main solid within reach, so the amounts may depend on that assumed depth; the precursor by itself deposits more if its residues can form Zr3N4", "625 to 650 °C": "etching; a dose converts or removes nearly all of the main solid within reach, so the amounts may depend on that assumed depth; the precursor by itself deposits more if its residues can form ZrN"}}, "one_simulated_cycle": {"about": "Cycle 100 of rev-vdW-DF2's simulation at 300 °C, on each nm². Only the largest amounts are given.", "doses": [{"dose": "Zr(N(CH3)2)4", "gases_given_off_less_taken_up": {"CH3NCH2(g)": 6.2, "H2(g)": 3.2, "Zr(N(CH3)2)4(g)": -1.6, "ZrCl4(g)": 0.025, "C2H2(g)": 0.016}, "left_after_its_purge": {"N*": 8.7, "Cl*": 0.85, "ZrCl4*": 0.29, "C*": 0.28, "C2*": 0.14, "ZrCl2*": 0.12}, "change_in_solids": {"ZrAl3(s)": -1.1, "Zr2Al3(s)": 0.91, "ZrAl2(s)": 0.25, "ZrAl(s)": 0.037, "Zr4Al3(s)": 0.027}}, {"dose": "AlCl3", "gases_given_off_less_taken_up": {"AlCl(g)": 1.3, "ZrCl4(g)": 1.1, "AlCl3(g)": -0.9, "[AlCl3]2(g)": -0.68, "AlHCl2(g)": 0.21}, "left_after_its_purge": {"N*": 8.7, "Cl*": 2.6, "C*": 0.42, "C2*": 0.18}, "change_in_solids": {"ZrAl3(s)": 1.0, "Zr2Al3(s)": -0.91, "ZrAl2(s)": 0.23, "ZrAl(s)": -0.037, "Zr4Al3(s)": -0.027}}, {"dose": "H2", "gases_given_off_less_taken_up": {"H2(g)": -0.14, "ZrCl4(g)": 0.074, "AlCl3(g)": 0.0097, "C2H4(g)": 0.0056}, "left_after_its_purge": {"N*": 8.7, "Cl*": 2.2, "C*": 0.24, "C2*": 0.14, "C2H2*": 0.1}, "change_in_solids": {"ZrAl2(s)": -0.24, "ZrAl3(s)": 0.16}}], "atoms_still_piling_up_in_each_cycle": {"N": 0.018}}, "simulated_window_up_to_400_°C": {"rev-vdW-DF2": "none", "r²SCAN+rVV10": "none", "optB88-vdW": "none", "RPBE": "none", "agreement": "No functional has one.", "rev-vdW-DF2, if every adsorbate crowds every other": "none", "rev-vdW-DF2, if a metal atom can join or leave the film with one halogen, as at a kink": "none", "self-limited growth, without the window's other conditions": {"rev-vdW-DF2": "none", "r²SCAN+rVV10": "none", "optB88-vdW": "325 °C", "RPBE": "none"}}}